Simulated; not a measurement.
{"title": "Diffusion of Ag through OsAl, by Al vacancies", "series": ["Ag in intermetallic compounds, on a host atom's site", "Guests in OsAl, on the Al site"], "method": "Plane-wave PAW DFT in our DFT code, in a neutral periodic cell of the ideal crystal, of fixed size, at 0 K, with no zero-point energy or spin–orbit coupling. The learned potential PET-MAD-S 1.6 proposed starting structures, and gives none of the values. r²SCAN relaxed them with quicker settings: a 2×2×2 k-mesh, a smearing of 0.2 eV, coarser grids, larger cores for a host's late metals, and plane waves that fade out around 390 eV. r²SCAN's energies are single points at those structures, on a 5×5×5 mesh (interpolated from a coarser one) with that cutoff at 570 eV and a search for lower electronic and magnetic states, and are extrapolated from a smearing of 0.1 eV to none. PBEsol, RPBE and optB86b-vdW gave single points on the coarse mesh, with spin only where r²SCAN has moments and with those structures stretched to each one's own lattice, and take r²SCAN's correction for the mesh.", "search": "The potential found 13 forms and tried 66 paths between them. r²SCAN then made 18 relaxations, screened the saddles that could matter by single points, and made 5 climbing-image elastic bands, from bent starts. No saddle's vibrations were calculated. The search allows one vacancy, within 5.4 Å of the guest, and at most one host atom on a wrong site, so it leaves out clusters of vacancies. This is diffusion through the perfect lattice, while in a real film grain boundaries are often much faster.", "definitions": "The migration barrier is the highest saddle of the lowest path found on which the guest can travel without end, over the defect's lowest form. The pair has to travel as a whole, so the vacancy must also get round the guest, or leave it and come back. A binding energy is positive where the two attract. The activation energies are the highest saddle over the lone guest on its site, with and without the cost of making the vacancy, and hold at low temperature while few guests are paired. But where a vacancy costs less than the binding energy, most guests on these sites are paired in equilibrium, so the one with equilibrium vacancies counts from the pair, and equals the migration barrier. Clusters aren't allowed for. A guest that prefers another sort of site has to pay that difference too. A removed host atom goes to a reservoir at either of two limits. Each is where the host meets that pure element (hexagonal close-packed Os; face-centred cubic Al) or, if that comes first, where the other element's vacancies cost nothing. Each method has its own limits, which are named as in r²SCAN. These are outer bounds, which ignore antisites, the host's other compounds and any that the guest would form. A relaxation volume is by how much the defect would swell a free crystal, and directions are on the conventional cell's three axes.", "known_errors": "Against measurements, the main method's activation energies with equilibrium vacancies, taken at a pure element's chemical potential or midway between the two and not at these records' narrower limits, were 51% off on average (2.25 eV, and at worst 101% too high, for Mo in MoSi₂) for 10 cases in TiC, ZrC, NbC, NiAl, MoSi₂, TiSi₂, CoSi₂ and TiN, and 9 were too high. That misses our mark for the values. The other functionals erred alike. The cell's size and the search's limits explain a part. The rest, which wasn't tested, is probably that real samples are off stoichiometry, and diffuse by clusters of defects or along boundaries. So diffusion in a real film may be many decades faster. The barrier wasn't checked apart from the other terms. In tests, a final mesh 1.6 times as dense moved 9 barriers by 0.01 eV on average (0.4% of their size, and 0.03 eV at most), and 21 vacancies' formation energies by 0.03 eV on average (1.4% of their size, and 0.13 eV at most). Cells of twice the size moved 14 barriers by 0.09 eV on average (3.0% of their size, and 0.39 eV at most), and 12 vacancies' formation energies by 0.07 eV on average (2.3% of their size, and 0.29 eV at most). VASP in our DFT code's place moved 7 barriers by 0.01 eV on average (0.3% of their size, and 0.02 eV at most), and 4 vacancies' formation energies by 0.01 eV on average (0.3% of their size, and 0.02 eV at most). The search can miss a lower path or form. Of 53 routes that a test searched again, twice as hard and with other potentials, 4 ended with a saddle or a resting form over 0.1 eV lower, and 2 with one that much higher, by up to 23% of the barrier. Binding energies are less sure in proportion. The denser mesh moved 7 of them by 0.03 eV on average (9% of their size, and 0.06 eV at most), and the larger cells moved 10 by 0.04 eV (10%, and 0.14 eV at most).", "doubts": ["Some of these results are doubtful; see the notes after them."], "host": {"name": "OsAl", "structure": "CsCl type", "space_group": "Pm-3m (221)", "r²SCAN lattice constants, Å": [2.998, 2.998, 2.998], "r²SCAN bulk modulus, GPa": 253, "supercell": "108 sites, at least 12.72 Å from their images", "formation energy, eV per atom": {"r²SCAN": -0.44, "PBEsol": -0.35, "RPBE": -0.36, "optB86b-vdW": -0.37}, "r²SCAN mean Bader charges, e": {"Os": -2.29, "Al": 2.29}, "r²SCAN chemical potentials, in eV from the pure elements'": {"Os-rich": {"Os": 0.0, "Al": -0.89}, "Al-rich": {"Os": -0.89, "Al": 0.0}}}, "values": {"migration barrier, eV": {"r²SCAN": 3.28, "PBEsol": 3.22, "RPBE": 2.95, "optB86b-vdW": 3.02}, "vacancy's formation energy, eV": {"against pure Al": {"r²SCAN": 3.09, "PBEsol": 3.01, "RPBE": 2.78, "optB86b-vdW": 2.98}, "Os-rich": {"r²SCAN": 2.2, "PBEsol": 2.31, "RPBE": 2.06, "optB86b-vdW": 2.25}, "Al-rich": {"r²SCAN": 3.09, "PBEsol": 3.01, "RPBE": 2.78, "optB86b-vdW": 2.98}}, "activation energy with equilibrium vacancies, eV": {"Os-rich": {"r²SCAN": 4.84, "PBEsol": 4.93, "RPBE": 4.36, "optB86b-vdW": 4.66}, "Al-rich": {"r²SCAN": 5.73, "PBEsol": 5.63, "RPBE": 5.09, "optB86b-vdW": 5.4}}, "the lone vacancy": "It rebuilds itself, which gains 1.41 eV in r²SCAN with the quicker settings. Empty or shared site: Os. An atom of Os stands on a site of Al.", "binding energy of the lowest pair, eV": {"r²SCAN": 0.63, "PBEsol": 0.6, "RPBE": 0.65, "optB86b-vdW": 0.6}, "activation energy at a fixed concentration of vacancies, eV": {"r²SCAN": 2.64, "PBEsol": 2.62, "RPBE": 2.31, "optB86b-vdW": 2.42}, "the path's highest hop that moves the guest": {"in which": "the guest moves 2.16 Å", "its top over the lowest pair, eV": {"r²SCAN": 0.89, "PBEsol": 0.93, "RPBE": 0.77, "optB86b-vdW": 0.82}}, "directions": "That barrier is for travel in all three dimensions.", "agreement": "r²SCAN, PBEsol, RPBE and optB86b-vdW put the migration barrier from 2.95 to 3.28 eV, a spread of 10% of r²SCAN's value."}, "rates": {"about": "Each is log₁₀ of a rate in s⁻¹, as ν exp(−E/kT) with that functional's energy. ν is 7.5 THz, the frequency in a sine-shaped well of the limiting hop's r²SCAN height, length and mass. That leaves out the entropy and the number of equivalent hops, which can add two or more decades, and an error of 0.1 eV is 0.75 decades at 400 °C.", "one pair's passages over the highest saddle": {"100 °C": {"r²SCAN": -31.4, "PBEsol": -30.6, "RPBE": -27.0, "optB86b-vdW": -27.9}, "400 °C": {"r²SCAN": -11.6, "PBEsol": -11.2, "RPBE": -9.2, "optB86b-vdW": -9.7}, "800 °C": {"r²SCAN": -2.5, "PBEsol": -2.2, "RPBE": -1.0, "optB86b-vdW": -1.3}}}, "the lowest form, in r²SCAN": {"form": "The guest is on a site of Al, 0.28 Å from its centre. Empty or shared site: Os (2.3 Å from the guest). An atom of Os (4.6 Å from the guest) stands on a site of Al.", "guest's nearest atoms' distances, Å": {"Os": [2.62, 2.62, 2.62, 2.7, 2.7, 2.7, 2.81], "Al": [2.82, 2.83, 2.83, 3.18, 3.19, 3.19]}, "guest's Bader charge, e": -0.16, "guest's Bader volume, Å³": 15.5, "guest's moment, μB": 0.0, "relaxation volume, Å³": 2.2, "atoms around the guest (x y z from it, Å)": "Os 1.37 -1.37 -1.77; Os -1.77 -1.37 1.36; Os 1.37 1.77 1.37; Os -1.66 1.66 1.33; Os -1.66 -1.34 -1.65; Os 1.34 1.66 -1.65; Os -1.63 1.63 -1.62; Al -0.18 0.17 2.81; Al -0.17 -2.82 -0.17; Al 2.82 0.17 -0.17; Al -0.17 0.17 -3.17; Al -0.17 3.18 -0.17; Al -3.18 0.17 -0.17"}, "the highest saddle, in r²SCAN": {"on a hop in which": "an atom of Al moves 3.11 Å", "that atom's nearest atoms' distances, Å": {"Os": [2.33, 2.35, 2.35], "Ag": [2.37]}, "guest's nearest atoms' distances, Å": {"Al": [2.37, 2.56, 2.61, 2.61, 2.66, 2.71], "Os": [2.76, 2.84, 2.9, 2.94, 2.98]}, "guest's Bader charge, e": -0.99, "guest's Bader volume, Å³": 18.5, "guest's moment, μB": 0.01, "relaxation volume, Å³": 6.8, "atoms around the guest (x y z from it, Å)": "Al -1.62 1.74 0.04; Al 1.50 -1.37 -1.56; Al 1.48 -1.39 1.63; Al -1.62 -1.40 -1.49; Al -1.61 -1.41 1.57; Al 1.50 1.70 -1.48; Os 1.31 1.81 1.62; Os -0.05 -2.84 0.03; Os 2.89 0.20 0.07; Os -0.14 0.24 -2.93; Os -0.11 0.22 2.97; Os -3.23 0.02 0.04; Os 0.08 3.37 -0.01"}, "path": {"about": "Energies here are r²SCAN's with the quicker settings, over form A, which is the lowest with the final ones. These hops can be repeated without end, and each round advances the guest by 2.12 Å along [0 1 -1] on average.", "forms": {"A": {"energy, eV": 0.0, "form": "The guest is on a site of Al, 0.28 Å from its centre. Empty or shared site: Os (2.3 Å from the guest). An atom of Os (4.6 Å from the guest) stands on a site of Al."}, "B": {"energy, eV": 0.06, "form": "The guest is on a site of Al, 0.27 Å from its centre. Empty or shared site: Os (2.3 Å from the guest). An atom of Os (3.8 Å from the guest) stands on a site of Al."}, "C": {"energy, eV": 1.93, "form": "The guest is on a site of Al, 0.08 Å from its centre. Empty site: Al (4.2 Å from the guest)."}, "D": {"energy, eV": 0.44, "form": "The guest is on a site of Os, 0.2 Å from its centre. Empty or shared site: Al (2.4 Å from the guest). An atom of Os (2.7 Å from the guest) stands on a site of Al."}, "E": {"energy, eV": 0.2, "form": "The guest is on a site of Os, 0.09 Å from its centre. Empty or shared site: Al (2.5 Å from the guest). An atom of Os (2.7 Å from the guest) stands on a site of Al."}, "F": {"energy, eV": 1.08, "form": "The guest is on a site of Os, 0.32 Å from its centre. Empty or shared sites: Al (2.8 Å from the guest), Al (2.8 Å from the guest), Os (3.3 Å from the guest). An atom of Os (2.6 Å from the guest) lies off the sites, 2.51 Å from an atom of Os. An atom of Os (2.6 Å from the guest) lies off the sites, 2.51 Å from an atom of Os."}}, "hops": [{"from": "B", "to": "C", "in which": "an atom of Os moves 2.09 Å", "top, eV": 2.28}, {"from": "C", "to": "B", "in which": "an atom of Os moves 2.09 Å", "top, eV": 2.28}, {"from": "B", "to": "D", "in which": "the guest moves 2.16 Å", "top, eV": 0.86}, {"from": "D", "to": "E", "in which": "an atom of Al moves 3.11 Å", "top, eV": 3.28}, {"from": "E", "to": "D", "in which": "an atom of Al moves 3.11 Å", "top, eV": 3.28}, {"from": "D", "to": "F", "in which": "an atom of Os moves 1.62 Å", "top, eV": 1.4}, {"from": "F", "to": "D", "in which": "an atom of Os moves 1.62 Å", "top, eV": 1.4}, {"from": "D", "to": "B", "in which": "the guest moves 2.16 Å", "top, eV": 0.86}]}, "notes_on_the_results": {"doubts": ["A host atom's hop limits the path, and atoms can take wrong sites well under its top. Cycles with two host atoms on wrong sites weren't tried, so the barrier is an upper bound."]}, "run_times": ["r²SCAN relaxation of the perfect supercell, in our DFT code (108 atoms): 31 s on 16 vCPUs (AMD EPYC).", "r²SCAN single points at the full cutoff, on the fine mesh with a search for lower electronic states, and on the coarse mesh, in our DFT code, 7 runs (107 to 108 atoms): 37 to 63 s each on one H100.", "single points in PBEsol, RPBE, optB86b-vdW, in our DFT code, 4 runs (107 to 108 atoms): 11 to 57 s each on one H100.", "relaxations of a reference crystal or molecule in each functional, in our DFT code, 8 runs (1 to 2 atoms): 6 to 28 s each on 8 vCPUs (AMD EPYC, Intel Xeon).", "a search for forms and paths with the learned potential PET-MAD-S 1.6, which only proposes structures (107 atoms): 1,249 s on 8 vCPUs (AMD EPYC).", "a stretch of the search for the lowest path, which is many r²SCAN relaxations and elastic bands, in our DFT code (107 atoms): 93 s on one H100.", "a search for single sites' forms with the learned potential PET-MAD-S 1.6, which only proposes structures, 2 runs (107 to 108 atoms): 53 to 162 s each on 4 vCPUs (Intel Xeon).", "r²SCAN relaxations of one site, in our DFT code, 2 runs (107 to 108 atoms): 40 to 82 s each on 8 vCPUs (AMD EPYC, AMD EPYC 9755)."]}